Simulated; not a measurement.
{"formula": "HfZr4N5", "space_group": "I4/m", "property": "surface energy and work function", "of": {"face": "(1 1 0)", "termination": "ZrN, with ZrN at 1.01 Å and HfN at 2.02 Å beneath it as cut"}, "method": {"name": "r²SCAN on a slab", "program": "dft", "known_error": "In our r²SCAN tests, work functions were 0.2 eV too low on average and up to 0.7 (37 faces of 16 crystals), and five elements' mean surface energies within 21% of measurement; compounds' are untested."}, "notes": ["The surface stress is rough: in our test on one face of a metal, it went from 0.8 to 1.9 N/m with the mesh and the thickness.", "The cut breaks 34.2 Zr–Zr (3.23 to 3.25 Å), 25.7 Zr–N (2.30 to 2.32 Å) and 8.6 Hf–Zr (3.25 Å) bonds per nm², for the two new faces together.", "The slab is bare and stoichiometric. A learned potential (PET-OMat) chose its cut and starting positions, from which r²SCAN relaxed it. A reconstruction may have been missed, and no other thickness was tried.", "The values leave out spin–orbit coupling."], "values": {"surface_energy_J_per_m2": 2.27, "work_function_eV": 2.32, "tensile_surface_stress_averaged_over_directions_N_per_m": 1.6, "outer_atoms_move_out_from_slab_middle_A": {"N": -0.04, "Zr": -0.16}}, "structure": {"cell": {"a": 7.237, "c": 4.569}, "sites": [["Hf", "2a", 0, 0, 0], ["Zr", "8h", 0.2002, 0.4019, 0], ["N", "2b", 0, 0, 0.5], ["N", "8h", 0.0984, 0.7056, 0]], "relaxed_in": "r²SCAN", "starting_structure": "a calculated one from the Alexandria database", "slab": {"atoms": 30, "thickness_A": 15.4, "surface_cell": {"a": 4.57, "b": 5.6, "gamma": 65.9}}}, "ground_state": {"method": "r²SCAN", "program": "dft", "energy_above_hull_meV_per_atom": 30, "magnetic_order": "none"}, "run_times": {"this_property": ["The learned potential PET-OMat, first guess at the structure, which DFT may not use (10 atoms): 9 s on 4 vCPUs (AMD EPYC).", "The learned potential PET-OMat, screening and relaxations of candidate slabs, 4 runs (at most 112 atoms): from 21 s (1 face) to 3.0 min (14 faces) on 16 vCPUs, summing to 4.9 min.", "r²SCAN relaxation in a fixed cell (50 atoms, 32 k-points, cell with vacuum, 7 steps): 83 s on 16 vCPUs (AMD EPYC).", "r²SCAN relaxation in a fixed cell (30 atoms, 40 k-points, cell with vacuum, 8 steps): 3.0 min on 4 vCPUs (Intel Xeon Platinum 8488C).", "r²SCAN single point, 5 runs: from 72 s (10 atoms, 1,872 k-points) to 3.6 min (10 atoms, 1,728 k-points) on 4 vCPUs, summing to 11 min.", "r²SCAN relaxation in a fixed cell (30 atoms, 64 k-points, cell with vacuum, 6 steps): 34 s on 16 vCPUs (AMD EPYC).", "r²SCAN single point (30 atoms, 144 k-points, cell with vacuum): 36 s on 16 vCPUs (AMD EPYC).", "Together these used 2.9 vCPU-hours.", "These runs were for 3 cuts of its faces together."]}}